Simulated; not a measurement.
{"formula": "V(PO4)F", "space_group": "C2/c", "property": "surface energy and band edges", "of": {"face": "(1 1 -1)", "termination": "half a plane of O, with P at 1.54 Å, half a plane of O at 1.87 Å and 2 O at 2.08 Å beneath it as cut"}, "method": {"name": "r²SCAN+U (U = 1 eV on V) on a slab, with HSE06 for the band edges that are marked so", "program": "dft", "known_error": "Magnets with a gap are untested, and on ten faces of other crystals ionisation energies were on average 0.8 eV too low in r²SCAN and 0.4 eV off in HSE06, and up to 1.7 and 1.1 too low. No slab in those tests had a U."}, "notes": ["The slab was started in the crystal's magnetic order, and no other was tried at the face.", "The band edges are the crystal's own, and leave out the face's states in the gap.", "The moments are sizes, for each element's outermost atoms, however deep those lie. Each is within a sphere whose radius is about 0.4 of its atom's shortest bond, so a change in that bond at the face changes the value by that alone.", "The cut isn't flat, but goes round some atoms.", "The cut breaks 5.8 V–O (1.84 Å) bonds per nm², for the two new faces together.", "The slab is bare and stoichiometric. A learned potential (PET-OMat) chose its cut and starting positions, from which r²SCAN+U relaxed it, with its middle held. A reconstruction may have been missed.", "The remaining notes are on the crystal's structure and ground state.", "r²SCAN+U can choose the wrong magnetic order, or give one to a crystal that really has none.", "A U can give moments to a compound with one d electron that really has none, as it does the metal SrVO₃, and VO₂, whose ions really pair."], "caution": "Some of these results are doubtful; see the notes after them.", "values": {"surface_energy_J_per_m2": 0.85, "ionisation_energy_eV": 9.67, "electron_affinity_eV": 8.41, "ionisation_energy_hse06_eV": 11.12, "electron_affinity_hse06_eV": 8.26, "gap_at_face_eV": 0.92, "filled_surface_states_above_valence_top_eV": 0.34, "tensile_surface_stress_averaged_over_directions_N_per_m": 0.6, "outer_atoms_move_out_from_slab_middle_A": {"O": 0.03}, "moment_within_spheres_of_topmost_atoms_μB": {"V": 0.8}, "their_moment_within_spheres_in_the_crystal_μB": {"V": 0.82}}, "structure": {"cell": {"a": 7.175, "b": 7.159, "c": 7.151, "beta": 118.05}, "sites": [["V", "4c", 0.25, 0.25, 0], ["P", "4e", 0, 0.1225, 0.25], ["O", "8f", 0.1044, 0.2525, 0.1537], ["O", "8f", 0.1705, 0.0069, 0.426], ["F", "4e", 0, 0.6663, 0.25]], "relaxed_in": "r²SCAN+U (U = 1 eV on V)", "starting_structure": "a calculated one from the Materials Project", "slab": {"atoms": 70, "thickness_A": 23.3, "surface_cell": {"a": 5.07, "b": 7.26, "gamma": 109.1}}}, "ground_state": {"method": "r²SCAN+U", "program": "dft", "energy_above_hull_meV_per_atom": 0, "magnetic_order": "ferromagnetic", "kind_of_order_is_decided_in_this_method": false}, "notes_on_the_results": {"notes": ["In HSE06 the crystal and the slab may have their open shells in different states, so its band edges are less sure.", "The surface stress isn't converged with thickness: a thinner slab gives 0.4 N/m.", "In the slab's middle, the orbitals that have a U started from the crystal's own filling. Near its faces they went on from a thinner slab's, which had started from that too. The free atoms were slightly shaken. Some or all of the outer V ions ended in another filling than the crystal's. The outer ions' other fillings weren't searched, and one may lie lower.", "The remaining notes are on the crystal's structure and ground state.", "The magnetic order is undecided, since the lowest states are too close to rank with confidence.", "The gap depends on the order: in r²SCAN+U and on the same k-points, another state, with opposed spins and no net moment, has a gap that is 0.11 eV wider."]}, "run_times": {"this_property": ["The learned potential PET-OMat, first guess at the structure, which DFT may not use (14 atoms): 11 s on 4 vCPUs (AMD EPYC).", "The learned potential PET-OMat, screening and relaxations of candidate slabs, 4 runs: from 1.8 min (at most 96 atoms, 1 face) to 12 min (at most 96 atoms, 14 faces) on 16 vCPUs (AMD EPYC), summing to 23 min.", "r²SCAN+U relaxation in a fixed cell, 11 runs (spin-polarised): from 11 s (14 atoms, 64 k-points, 5 steps) to 18 min (140 atoms, 12 k-points, cell with vacuum, 8 steps) on 16 vCPUs, summing to 45 min.", "r²SCAN+U single point, 2 runs (14 atoms, spin-polarised): 24 s (72 k-points) and 26 s (64 k-points) on 4 vCPUs (Intel Xeon).", "r²SCAN+U single point, 14 runs (spin-polarised): from 8 s (14 atoms, 192 k-points) to 6.7 min (140 atoms, 12 k-points, cell with vacuum) on 16 vCPUs, summing to 23 min.", "r²SCAN+U single point with band energies, 3 runs (spin-polarised, cell with vacuum): from 2.2 min (84 atoms, 18 k-points, bands at 22 k-points) to 9.3 min (140 atoms, 12 k-points, bands at 17 k-points) on 16 vCPUs, summing to 18 min.", "r²SCAN+U single point with band energies (14 atoms, 45 k-points, bands at 1 k-point, spin-polarised): 14 s on 4 vCPUs (Intel Xeon).", "HSE06 single point with band energies (14 atoms, 45 k-points, bands at 4 k-points, spin-polarised): 20 s on 16 vCPUs (AMD EPYC).", "HSE06 single point, 2 runs (spin-polarised, cell with vacuum): 70 min (42 atoms, 12 k-points) and 79 min (56 atoms, 8 k-points) on 16 vCPUs.", "HSE06 single point (84 atoms, 6 k-points, spin-polarised, cell with vacuum): 3.6 h on 32 vCPUs (Intel Xeon).", "Together these used 184 vCPU-hours.", "These runs were for 3 cuts of its faces together."]}}